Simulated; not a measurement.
{"formula": "La4BiTe3", "space_group": "I4/mmm", "property": "relaxed structure and formation energy", "method": {"name": "r²SCAN+rVV10", "program": "dft", "known_error": "On compounds with a large volume per atom in our tests, it missed measured formation enthalpies by 0.06 eV per atom and volumes by 1.7% on average. Its competing phases and elements may have used any of our builds. Put on one zero, their energies agreed within 0.13 meV per atom in nine of ten, but about one magnetic run in fifty ended in another state."}, "notes": ["A learned potential took the relaxation's first steps, and DFT finished it. No distortion of lower symmetry was looked for, except any that an order of spins or orbitals brings, so the crystal may be unstable against one.", "The values with spin–orbit coupling rest on a further run, with no atom moved. All the others leave it out.", "The hull is built from a list of measured and predicted phases of these elements, in the same method. Most of those were relaxed by a learned potential and then loosely by DFT, which in a few left the potential's cell as it was.", "Without spin–orbit coupling, which lowers free atoms of Tl, Pb, Bi and Po, the cohesive energy is too high.", "The states at the Fermi level are averaged over about 0.1 eV.", "A label such as La1 counts that element's sites, in the structure's order.", "The formation energy is relative to double hcp La, rhombohedral Bi and trigonal Te.", "Our list of phases has no other structure of this formula, so none was compared."], "structure": {"cell": {"a": 6.505, "c": 13.002}, "sites": [["La", "4c", 0, 0.5, 0], ["La", "4e", 0, 0, 0.2503], ["Bi", "2a", 0, 0, 0], ["Te", "2b", 0, 0, 0.5], ["Te", "4d", 0, 0.5, 0.25]], "relaxed_in": "r²SCAN+rVV10", "before_relaxation": {"source": "a calculated one from the Alexandria database", "space_group": "I4/mmm", "cell": {"a": 6.518, "c": 13.062}, "sites": [["La", "4c", 0, 0.5, 0], ["La", "4e", 0, 0, 0.2511], ["Bi", "2a", 0, 0, 0], ["Te", "2b", 0, 0, 0.5], ["Te", "4d", 0, 0.5, 0.25]]}}, "values": {"formation_energy_eV_per_atom": -1.72, "energy_above_hull_meV_per_atom": 0, "cohesive_energy_eV_per_atom": 5.09, "band_gap_eV": 0.0, "states_at_fermi_level_per_eV_per_atom": 0.57, "unenhanced_sommerfeld_coefficient_mJ_per_K2_per_mol_of_atoms": 1.35, "density_g_per_cm3": 6.93, "volume_Å3_per_atom": 34.39, "magnetic_order": "none", "formation_energy_with_spin_orbit_eV_per_atom": -1.711, "band_gap_with_spin_orbit_eV": 0.0, "states_at_fermi_level_with_spin_orbit_per_eV_per_atom": 0.58, "dimensions_of_bonding": 3, "is_polar": false, "nearest_neighbours_Å": {"La–Bi": 3.25, "La–Te": 3.25}, "neighbours": {"La1": "4 Te at 3.25 Å and 2 Bi at 3.25 Å", "La2": "5 Te at 3.25 Å and 1 Bi at 3.25 Å", "Bi": "6 La at 3.25 Å [octahedron]", "Te1": "6 La at 3.25 Å", "Te2": "6 La at 3.25 Å"}, "lowest_mixture_of_other_formulas": [{"formula": "LaTe", "space_group": "Fm-3m", "share_of_atoms": 0.5, "formation_energy_eV_per_atom": -1.842, "structure_is_from": "the Materials Project"}, {"formula": "La2BiTe", "space_group": "I4_1/amd", "share_of_atoms": 0.5, "formation_energy_eV_per_atom": -1.598, "structure_is_from": "Alexandria"}], "energy_above_that_mixture_meV_per_atom": 0}, "notes_on_the_results": {"notes": ["Through its 4 Te, La1 shares edges with 4 La, and corners with 12 La (La–Te–La 90 to 180°). Through its 5 Te, La2 shares edges with 8 La, and corners with 9 La (La–Te–La 90 to 180°). That count leaves out Bi.", "The relaxed crystal is itself among the listed phases, one from Alexandria.", "No lower state came from starting with parallel spins."]}, "run_times": {"relaxation_and_ground_state": ["The learned potential PET-MAD, first guess at the structure, which DFT may not use (8 atoms): 10 s on 4 vCPUs (Intel Xeon).", "r²SCAN+rVV10 single point, 5 runs (8 atoms): from 11 s (147 k-points, spin-polarised, light settings) to 23 s (392 k-points) on 4 vCPUs (AMD EPYC), summing to 75 s.", "r²SCAN+rVV10 relaxation, 2 runs (8 atoms): 7 s (147 k-points, 3 steps) and 14 s (392 k-points, 4 steps) on 16 vCPUs (AMD EPYC).", "r²SCAN+rVV10 single point with band energies (8 atoms, 200 k-points, bands at 90 k-points): 12 s on 16 vCPUs (AMD EPYC).", "r²SCAN+rVV10 single point with density of states (8 atoms, 75 k-points, 600-point k-mesh for the density of states): 20 s on 4 vCPUs (AMD EPYC).", "r²SCAN+rVV10+SOC single point with density of states (8 atoms, 75 k-points, 600-point k-mesh for the density of states): 30 s on 16 vCPUs (AMD EPYC).", "Together these used 24 vCPU-minutes."]}}